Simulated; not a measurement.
{"formula": "BaCuTeF", "space_group": "P4/nmm", "property": "relaxed structure and ground state", "method": {"name": "BEEF-vdW", "program": "VASP 6.6.1", "in_general": "The crystal is relaxed with density functional theory in VASP, a plane-wave PAW code, using BEEF-vdW, a nonlocal van der Waals functional that was trained on molecules, solids and surfaces, with spin. DFT starts from a learned potential's guess (PET-MAD or PET-OMat) where that lies near the starting structure, and from the starting structure too where the guess goes far. A few collinear magnetic orders are tried wherever a moment survives, and the relaxation keeps the starting symmetry unless such an order lowers it. All this is at 0 K, for perfectly ordered crystals, without zero-point energy, spin–orbit coupling or a Hubbard U. VASP gives the energies, forces and stresses, and our own optimiser moves the atoms and the cell, with the stress corrected for the finite cutoff.", "caveats": ["Spin–orbit coupling, which is left out, may narrow this gap. In our tests on 257 tellurides, pooled over methods from PBE and r²SCAN to hybrids and G₀W₀, it took 0.2 eV off the gap in the median, and up to 0.6."]}, "values": {"volume_Å3_per_atom": 24.15, "density_g_per_cm3": 5.97, "formation_energy_eV_per_atom": -2.01, "band_gap_eV": 1.13, "least_direct_gap_eV": 1.13, "magnetic_order": "none"}, "structure": {"origin_choice": 2, "cell": {"a": 4.489, "c": 9.587}, "sites": [["Ba", "2c", 0.25, 0.25, 0.3427], ["Cu", "2a", 0.75, 0.25, 0], ["Te", "2c", 0.25, 0.25, 0.8385], ["F", "2b", 0.75, 0.25, 0.5]], "relaxed_in": "BEEF-vdW", "starting_structure": "a calculated one from the Materials Project", "before_relaxation": {"space_group": "P4/nmm", "origin_choice": 2, "cell": {"a": 4.449, "c": 9.527}, "sites": [["Ba", "2c", 0.25, 0.25, 0.3412], ["Cu", "2a", 0.75, 0.25, 0], ["Te", "2c", 0.25, 0.25, 0.8409], ["F", "2b", 0.75, 0.25, 0.5]]}}, "notes_on_the_results": {"notes": ["Relaxed BaCuTeF: space group P4/nmm, 8 atoms in the primitive cell, 24.15 Å³ per atom, 5.97 g/cm³", "Neighbours: Ba has 4 F at 2.70 Å and 4 Te at 3.62 Å [BaF₄Te₄ square antiprism]. Cu has 4 Te at 2.73 Å and 4 Cu at 3.17 Å [CuTe₄ tetrahedron]. Te has 4 Cu at 2.73 Å and 4 Ba at 3.62 Å. F has 4 Ba at 2.70 Å. The shortest Ba–Cu distance is 3.98 Å.", "Formation energy: −2.010 eV per atom, from bcc Ba (space group Im-3m), fcc Cu (space group Fm-3m), trigonal Te (space group P3_121) and F₂ molecules.", "Magnetism: no moments survive from a start with parallel spins.", "Band gap (BEEF-vdW): 1.13 eV, direct, at Γ. Spin–orbit coupling, which is left out, may narrow this gap. In our tests on 257 tellurides, pooled over methods from PBE and r²SCAN to hybrids and G₀W₀, it took 0.2 eV off the gap in the median, and up to 0.6."]}, "run_times": {"this_calculation": ["VASP, BEEF-vdW single point, 2 runs (8 atoms): 29 s (100 k-points) and 57 s (32 k-points, spin-polarised, light settings) on 16 vCPUs.", "The learned potential PET-OMat, finite-difference Hessian to precondition DFT's relaxation (8 atoms): 10 s on 4 vCPUs (AMD EPYC).", "VASP, BEEF-vdW relaxation (8 atoms, 32 k-points, 3 steps): 51 s on 16 vCPUs (Intel Xeon).", "VASP, BEEF-vdW single point with band energies (8 atoms, 75 k-points, bands at 61 k-points): 91 s on 16 vCPUs (Intel Xeon).", "Together these used 61 vCPU-minutes."]}}